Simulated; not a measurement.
{"formula": "K2NaYF6", "space_group": "Fm-3m", "property": "refractive index and optical absorption", "method": {"name": "r²SCAN by independent particles, moved to HSE06's gap, without excitons, local fields, phonons or spin–orbit coupling", "program": "dft", "known_error": "In our tests on 54 crystals with direct gaps over 1.2 eV, it missed the refractive index measured below the gap by 3% on average, while Abbe numbers were about a quarter too high, and absorption near the edge was often only half the measured."}, "notes": ["The onsets rest on HSE06's gap, which is too narrow in such halides, and leave out excitons, which lower a real edge and so take back part of that error. In our tests on five, that gap lay from 1.5 eV under the measured edge of absorption to 0.3 above it.", "The remaining notes are on the crystal's structure and ground state.", "The gap of a halide in r²SCAN is typically 25 to 35% too narrow, by our tests."], "values": {"refractive_index_at_long_wavelengths": 1.4, "electronic_permittivity": 1.97, "refractive_index_at_589_nm": 1.41, "abbe_number": 96, "onset_of_direct_absorption_at_1_per_μm_eV": 8.75, "onset_above_band_gap_eV": 0.17, "onset_of_direct_absorption_at_10_per_μm_eV": 9.61, "direct_absorption_at_589_nm_per_μm": 0, "efficiency_of_an_ideal_solar_cell_0.5_μm_thick_by_direct_absorption_percent": 0.0}, "structure": {"cell": {"a": 8.727}, "sites": [["K", "8c", 0.25, 0.25, 0.25], ["Na", "4a", 0, 0, 0], ["Y", "4b", 0.5, 0.5, 0.5], ["F", "24e", 0.2536, 0, 0]], "relaxed_in": "r²SCAN", "starting_structure": "a calculated one from the Materials Project"}, "ground_state": {"method": "r²SCAN", "program": "dft", "energy_above_hull_meV_per_atom": 50, "magnetic_order": "none"}, "notes_on_the_results": {"notes": ["Every transition is moved up by 1.24 eV, which makes the least direct gap 8.58 eV, as in HSE06. That is also its band gap.", "The transition across r²SCAN's least direct gap, at Γ, is forbidden or nearly so: its Kane energy 2|p|²/m is under 0.01 eV. The first transition at that point whose mean Kane energy is 1 eV or more lies 0.16 eV higher.", "Up to 16 eV, the mean ε₂, smoothed, has peaks of 3.1 at 11.2 eV, 2.5 at 12.3 eV and 3.5 at 15.0 eV."]}, "run_times": {"this_property": ["HSE06 single point with band energies (10 atoms, 3×3×3 k-mesh, bands at 3 k-points): 10 s on 16 vCPUs (AMD EPYC).", "r²SCAN single point with independent-particle optics, 2 runs (10 atoms, 5×5×5 k-mesh): 6 s (1 k-point for the optics, 31 empty bands) and 39 s (45 empty bands) on 4 vCPUs (AMD EPYC).", "Together these used 5.7 vCPU-minutes."]}}